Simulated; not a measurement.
{"formula": "Fe5Pd6Pt", "space_group": "Immm", "property": "relaxed structure and formation energy", "method": {"name": "r²SCAN", "program": "dft", "known_error": "On magnetic metals in our tests, it missed measured formation enthalpies by 0.08 eV per atom and volumes by 2% on average. Its competing phases and elements may have used any of our builds. Put on one zero, their energies agreed within 0.13 meV per atom in nine of ten, but about one magnetic run in fifty ended in another state."}, "notes": ["A learned potential took the relaxation's first steps, and DFT finished it. No distortion of lower symmetry was looked for, except any that an order of spins or orbitals brings, so the crystal may be unstable against one.", "The values with spin–orbit coupling rest on a further run, with no atom moved and the spins started along c. All the others leave it out.", "The hull is built from a list of measured and predicted phases of these elements, in the same method. Most of those were relaxed by a learned potential and then loosely by DFT, which in a few left the potential's cell as it was.", "In our tests the cohesive energies of 22 transition metals missed by 0.4 eV per atom on average, and a compound carries its elements' errors in proportion.", "The states at the Fermi level are averaged over about 0.1 eV.", "A label such as Fe1 counts that element's sites, in the structure's order.", "The formation energy is relative to ferromagnetic bcc Fe, fcc Pd (ferromagnetic in r²SCAN, unlike the real metal; the moments lower that metal by about 10 meV per Pd atom) and fcc Pt.", "Our list of phases has no other structure of this formula, so none was compared.", "r²SCAN puts the magnetic metals Cr, Fe and Co too low in energy beside many of their compounds, so one that has been made can seem unstable, most of all where that element is among its competing phases. In our tests, the formation energies of CoSb, Co₂P, Zr₂Co, HfCo₂, FeGe, FeSi and Cr₃Si lay about 0.1 to 0.2 eV per atom above measured ones, but those of Pt's alloys with Cr or Fe (CrPt₃, FePt, FePt₃ and Fe₃Pt) lay about as far below.", "r²SCAN can give a metal moments that are too large, or that the real one lacks, and can choose the wrong order."], "structure": {"cell": {"a": 3.826, "b": 7.603, "c": 11.532}, "sites": [["Fe", "2a", 0, 0, 0], ["Fe", "4i", 0, 0, 0.335], ["Fe", "4j", 0.5, 0, 0.1711], ["Pd", "4h", 0, 0.2644, 0.5], ["Pd", "8l", 0, 0.2438, 0.1676], ["Pt", "2d", 0.5, 0, 0.5]], "relaxed_in": "r²SCAN", "before_relaxation": {"source": "a calculated one from the Alexandria database", "space_group": "Immm", "cell": {"a": 3.856, "b": 7.656, "c": 11.542}, "sites": [["Fe", "2a", 0, 0, 0], ["Fe", "4i", 0, 0, 0.3338], ["Fe", "4j", 0.5, 0, 0.1691], ["Pd", "4h", 0, 0.2631, 0.5], ["Pd", "8l", 0, 0.2438, 0.1679], ["Pt", "2d", 0.5, 0, 0.5]]}}, "values": {"formation_energy_eV_per_atom": -0.152, "energy_above_hull_meV_per_atom": 32, "cohesive_energy_eV_per_atom": 4.62, "band_gap_eV": 0.0, "states_at_fermi_level_per_eV_per_atom": 0.59, "unenhanced_sommerfeld_coefficient_mJ_per_K2_per_mol_of_atoms": 1.38, "density_g_per_cm3": 11.02, "volume_Å3_per_atom": 13.98, "magnetic_order": "ferromagnetic", "kind_of_order_is_decided_in_this_method": true, "net_moment_μB_per_formula_unit": 18.52, "formation_energy_with_spin_orbit_eV_per_atom": -0.148, "band_gap_with_spin_orbit_eV": 0.0, "states_at_fermi_level_with_spin_orbit_per_eV_per_atom": 0.58, "dimensions_of_bonding": 3, "is_polar": false, "nearest_neighbours_Å": {"Fe–Pd": 2.62, "Fe–Pt": 2.7}, "neighbours": {"Fe1": "8 Pd (4 at 2.62 and 4 at 2.68 Å) and 4 Fe at 2.75 Å [cuboctahedron]", "Fe2": "8 Pd (2 at 2.68, 4 at 2.73 and 2 at 2.77 Å), 2 Fe at 2.69 Å and 2 Pt at 2.70 Å [cuboctahedron]", "Fe3": "8 Pd (6 at 2.66 and 2 at 2.69 Å) and 4 Fe (2 at 2.69 and 2 at 2.75 Å) [cuboctahedron]", "Pd1": "6 Fe (2 at 2.62, 2 at 2.66 and 2 at 2.77 Å), 4 Pd at 2.72 Å and 2 Pt at 2.77 Å [cuboctahedron]", "Pd2": "7 Fe at 2.66 to 2.73 Å, 4 Pd (2 at 2.70 and 2 at 2.72 Å) and 1 Pt at 2.74 Å [cuboctahedron]", "Pt": "4 Fe at 2.70 Å and 8 Pd (4 at 2.74 and 4 at 2.77 Å) [cuboctahedron]"}, "shortest_distances_of_other_pairs_Å": {"Pt–Pt": 3.83}, "lowest_mixture_of_other_formulas": [{"formula": "FePd2", "space_group": "I4/mmm", "share_of_atoms": 0.667, "formation_energy_eV_per_atom": -0.161, "structure_is_from": "Alexandria"}, {"formula": "Fe2PdPt", "space_group": "Cmmm", "share_of_atoms": 0.222, "formation_energy_eV_per_atom": -0.242, "structure_is_from": "Alexandria"}, {"formula": "Fe3Pt", "space_group": "Pm-3n", "share_of_atoms": 0.111, "formation_energy_eV_per_atom": -0.207, "structure_is_from": "Alexandria"}], "energy_above_that_mixture_meV_per_atom": 32}, "notes_on_the_results": {"notes": ["The Fe₃Pt in the mixture lies 52 meV per atom below a measured form, which is in space group Pm-3m (COD 1523353)."]}, "run_times": {"relaxation_and_ground_state": ["The learned potential PET-OMat, first guess at the structure, which DFT may not use (12 atoms): 10 s on 4 vCPUs (AMD EPYC).", "r²SCAN single point, 8 runs (12 atoms): from 15 s (48 k-points, spin-polarised) to 42 s (189 k-points, spin-polarised, light settings) on 4 vCPUs (AMD EPYC), summing to 3.4 min.", "r²SCAN single point, 22 runs (spin-polarised): from 6 s (12 atoms, 320 k-points, light settings) to 94 s (48 atoms, 72 k-points, light settings) on 16 vCPUs, summing to 12 min.", "r²SCAN relaxation, 3 runs (spin-polarised): from 13 s (12 atoms, 288 k-points, 5 steps) to 79 s (24 atoms, 144 k-points, 5 steps) on 16 vCPUs (AMD EPYC), summing to 1.9 min.", "r²SCAN single point (12 atoms, 189 k-points, spin-polarised, light settings): 62 s on 4 vCPUs (AMD EPYC).", "r²SCAN single point (24 atoms, 144 k-points, spin-polarised, light settings): 86 s on 16 vCPUs (AMD EPYC).", "r²SCAN relaxation, with its SCF unconverged (24 atoms, 120 k-points, spin-polarised, 2 steps): 5.3 min on 16 vCPUs (AMD EPYC).", "r²SCAN relaxation (24 atoms, 120 k-points, spin-polarised, 10 steps): 57 min on 16 vCPUs (AMD EPYC).", "r²SCAN single point with band energies (12 atoms, 540 k-points, bands at 192 k-points, spin-polarised): 44 s on 16 vCPUs (Intel Xeon).", "r²SCAN single point with density of states (12 atoms, 135 k-points, 1,080-point k-mesh for the density of states, spin-polarised): 28 s on 16 vCPUs (AMD EPYC).", "r²SCAN+SOC single point with density of states (12 atoms, 135 k-points, 1,080-point k-mesh for the density of states): 71 s on 16 vCPUs (AMD EPYC).", "Together these used 22 vCPU-hours."]}}